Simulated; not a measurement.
{"formula": "La2Zr2O7", "space_group": "Fd-3m", "property": "lattice thermal conductivity", "of": {"temperature_K": 300}, "method": {"name": "the phonons' Boltzmann equation with three-phonon, four-phonon and isotope scattering, and wave-like tunnelling between branches, on forces from r²SCAN", "program": "The DFT code, phono3py 4.13 and FourPhonon 1.3, with our own scripts for the force constants", "known_error": "In our test of r²SCAN near 300 K on 7 crystals with such strongly damped phonons, it was typically a factor of 1.4 from the measured value, and mostly too low."}, "notes": ["The conductivity is a mean over directions, for the perfect lattice as it is at 0 K, whether or not that survives to this temperature.", "The force constants were fitted to the forces in 32 randomly displaced supercells, with Born charges found by perturbation theory with r²SCAN.", "The strongest bonds set the cubic forces' share, which says little of a loosely held atom.", "The carriers' medians are weighted by the heat that each mode carries, and that of the free path needn't be the product of the other two. These medians follow whichever modes still carry the heat, so more scattering can raise them.", "Branches are counted from the lowest at each wavevector.", "The phonons' mesh has 343 wavevectors, and a listed mode's share of the heat is that of all its equivalent wavevectors together. The modes nearest Γ also stand for the longer waves that the mesh misses, so their shares, and those of the lowest frequencies, depend on the mesh. The four-phonon rates are sampled at random, so the lifetime and share of a mode that is scattered mostly that way can be far off.", "Tunnelling between branches is in the conductivity, and is left out of the shares of the heat and of the medians. Tunnelling isn't calculated again for any figure in grains, with one isotope or without four-phonon scattering.", "The grains' walls are taken to scatter every phonon.", "Wavevectors q are in the reciprocal axes of the conventional cell.", "The remaining notes are on the crystal's structure and ground state.", "The gap in r²SCAN is typically 20 to 30% too narrow, by our tests."], "caution": "Some of these results are doubtful; see the notes after them.", "structure": {"origin_choice": 2, "cell": {"a": 10.814}, "sites": [["La", "16c", 0, 0, 0], ["Zr", "16d", 0.5, 0.5, 0.5], ["O", "8a", 0.125, 0.125, 0.125], ["O", "48f", 0.4184, 0.125, 0.125]], "relaxed_in": "r²SCAN", "starting_structure": "a measured one from the Crystallography Open Database"}, "values": {"conductivity_W_per_m_K": 2.3, "isotopically_pure_conductivity_W_per_m_K": 2.3, "conductivity_in_100_nm_grains_W_per_m_K": 1.8, "lattice_thermal_diffusivity_mm2_per_s": 1.0, "isochoric_heat_capacity_MJ_per_m3_K": 2.34, "heat_carriers": {"median_free_path_nm": 20, "median_speed_km_per_s": 3.4, "median_lifetime_ps": 5.0, "percent_of_heat_capacity_that_carries_half_the_heat": 0.29}, "frequency_below_which_heat_is_carried_cm-1": {"50%": 51, "90%": 252}, "percent_of_heat_by_frequency_cm-1": {"0 to 50": 43, "50 to 100": 29, "100 to 150": 7, "150 to 200": 7, "200 to 250": 4, "250 to 300": 4, "300 to 350": 2, "over 350": 4}, "percent_of_heat_by_branch": {"1": 24, "2": 25, "3": 8, "4": 5, "5": 1, "6": 4, "7 to 66": 33}, "modes_that_carry_the_most_heat": [{"branch": 1, "at": "q = (1/7, 1/7, 1/7)", "equivalent_wavevectors": 8, "frequency_cm-1": 28, "speed_km_per_s": 3.5, "lifetime_ps": 40, "percent_of_heat": 14.7}, {"branch": 2, "at": "q = (1/7, 1/7, 1/7)", "equivalent_wavevectors": 8, "frequency_cm-1": 28, "speed_km_per_s": 3.5, "lifetime_ps": 40, "percent_of_heat": 14.7}, {"branch": 3, "at": "q = (1/7, 1/7, 1/7)", "equivalent_wavevectors": 8, "frequency_cm-1": 52, "speed_km_per_s": 6.5, "lifetime_ps": 4.3, "percent_of_heat": 5.7}, {"branch": 1, "at": "q = (2/7, 2/7, 0)", "equivalent_wavevectors": 12, "frequency_cm-1": 43, "speed_km_per_s": 2.8, "lifetime_ps": 16, "percent_of_heat": 4.4}, {"branch": 4, "at": "q = (2/7, 0, 0)", "equivalent_wavevectors": 6, "frequency_cm-1": 58, "speed_km_per_s": 6.2, "lifetime_ps": 5.2, "percent_of_heat": 4.3}, {"branch": 7, "at": "q = (3/7, 1/7, 1/7)", "equivalent_wavevectors": 24, "frequency_cm-1": 92, "speed_km_per_s": 4.8, "lifetime_ps": 2.5, "percent_of_heat": 3.7}, {"branch": 2, "at": "q = (2/7, 0, 0)", "equivalent_wavevectors": 6, "frequency_cm-1": 33, "speed_km_per_s": 3.5, "lifetime_ps": 13, "percent_of_heat": 3.5}, {"branch": 1, "at": "q = (2/7, 0, 0)", "equivalent_wavevectors": 6, "frequency_cm-1": 33, "speed_km_per_s": 3.5, "lifetime_ps": 13, "percent_of_heat": 3.5}], "heat_capacity_weighted_anharmonic_linewidth_percent_of_frequency": 4.6, "cubic_forces_at_classical_thermal_displacements_percent_of_harmonic": 14, "four_phonon_percent_of_heat_carrying_phonons_scattering": 18, "tunnelling_percent_of_conductivity": 24}, "measured": ["The measured thermal conductivity of the lattice is 2.14 W/(m K), corrected for porosity, at room temperature, by laser flash analysis, on a polycrystal (Wright et al., arXiv:1912.11734, 2019).", "Defects scatter too, so a real sample's value tends to lie below a perfect crystal's.", "Measured: thermal conductivity 1.56 W/(m K) (pyrochlore)."], "ground_state": {"method": "r²SCAN", "program": "dft", "energy_above_hull_meV_per_atom": 0, "magnetic_order": "none"}, "notes_on_the_results": {"notes": ["The conductivity would be 23% higher without four-phonon scattering, and unchanged in the relaxation-time approximation.", "Our own correction for the longest sound waves, which phono3py's mesh samples poorly, gives 16% of the conductivity.", "At 300 K its phonons are strongly damped. Heat then also shifts their frequencies, which is left out, and can change the value by a third or more.", "A separate calculation of its harmonic spectrum, by frozen waves, found no imaginary mode at its own wavevectors.", "The remaining notes are on the crystal's structure and ground state.", "Learned potentials relaxed some other structures of this formula and put them higher, and DFT didn't calculate them, so one may still be lower."]}, "run_times": {"this_property": ["Drawing of randomly displaced supercells: 1 s on 4 vCPUs (AMD EPYC).", "r²SCAN single point, 20 runs: from 13 s (88 atoms, 4 k-points) to 31 s (110 atoms, 2 k-points) on 16 vCPUs, summing to 6.1 min.", "r²SCAN single point, 4 runs (110 atoms): from 3 s (2 k-points) to 5 s (2×2×2 k-mesh) on one H100 GPU, summing to 17 s.", "r²SCAN single point, 12 runs: from 28 s (66 atoms, 4 k-points) to 1.9 min (88 atoms, 2 k-points) on 4 vCPUs, summing to 12 min.", "r²SCAN DFPT permittivity and Born charges with their ground state (22 atoms, 3×3×3 k-mesh, 4×4×4 k-mesh for the field's response in a reduced basis): 2.9 min on 4 vCPUs (Intel Xeon 6975P-C).", "phono3py and FourPhonon, phonon Boltzmann transport with three-phonon scattering and randomly sampled four-phonon processes, after a fit of force constants to given forces (22 atoms, 343 three-phonon q-points): 69 s on 16 vCPUs (Intel Xeon).", "Together these used 2.9 vCPU-hours and 17 s of an H100."]}}